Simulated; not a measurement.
{"step": "Rh(CH2CHCHCH2)(Cp)* → Rh(Cp)* + CH2CHCHCH2*", "abbreviations": {"Cp": "cyclopentadienyl, C5H5"}, "face": "Rh(100)", "about": "Part of a network of reactions for the thermal atomic layer deposition of Rh on itself. The slab was cut from the crystal at rev-vdW-DF2's lattice (a = 3.811 Å), and is 7.6 Å thick, with its lowest 60% of atoms held. In rev-vdW-DF2 its surface energy is 14% above that of the lowest face that was tried, (111). In rev-vdW-DF2's tests of this slab with Cl, CO and an adatom, a finer k-mesh than the energies' moved an energy of adsorption by up to 0.01 eV (0.6%), a wider cell (where the site was the same) by 0.007 eV (0.4%), and more held layers by 0.02 eV (1.1%), where the percentages are of those energies' mean size.", "method": "Plane-wave PAW DFT in our DFT code. rev-vdW-DF2 made the structures and vibrations, from starts that learned potentials proposed, and r²SCAN+rVV10, optB88-vdW and RPBE are single points on those structures. optB88-vdW is close kin to rev-vdW-DF2, so their agreement shows little, and RPBE has no dispersion, so it binds large fragments too weakly. A star marks what is adsorbed. Each fragment is alone in its cell on a clean face, where a film that grows is crowded and rough. Energies are electronic, with no zero-point energy unless they say so. The slab is Rh125, with its lowest 75 atoms held, in a cell of 1.82 nm² by 25 Å, with a dipole correction. Its k-mesh is 2×2 shifted for structures and 3×3 shifted for energies, which are extrapolated from a Gaussian smearing of 0.2 eV. Each energy had a search for lower electronic states. rev-vdW-DF2's also tested for a magnet, and the other methods have spin only where it found one. Wavenumbers are with the slab held still, so by the reduced mass the stretch of a bond to one of its atoms is too low, by up to about half where that atom is much the lighter. Reactants and products are each at their lowest found, and apart, from runs that aren't among those timed here. For a metal complex that any cycle doses, a whole silane, H2, O2, O3 and N2O, that is only among the forms in which it lands from the gas. Free molecules and solids were relaxed in rev-vdW-DF2 too, in cells and meshes of their own, and each method has one cutoff for them and the slab. Atoms count as bonded within 1.22 times the sum of their covalent radii plus 0.1 Å, and hollows of different stacking aren't told apart.", "search": "The learned potential PET-MAD began 32 scans, and refined the lowest, which it also tried at 24 other places. Another learned potential climbed from 32 copies of the lowest tops. DFT tried 2 of the lowest paths, and a lower one may exist. Moves between sites and conformers are taken to be faster than the step. One calculator jumped between all these structures, which is the likely cause of any warning on its trajectory's energy.", "known_errors": ["Against 15 barriers of small molecules on Ru, Rh, Ir and NiAl, derived from measurements (three are those of functionals that match molecular beams, one of them RPBE), the mean absolute error was 0.41 eV (46% of the mean size) in rev-vdW-DF2, 0.50 (55%) in r²SCAN+rVV10, 0.35 (39%) in optB88-vdW and 0.16 (18%) in RPBE. On average rev-vdW-DF2 put the 7 from the gas 0.56 eV (77%) too low, the 5 splittings on the surface 0.29 eV (31%) too low and the 3 recombinations 0.28 eV (22%) too high. In rev-vdW-DF2, 29 differences between them of over 0.2 eV (0.87 on average) were 58% off, and 86% had the right sign. So rev-vdW-DF2 missed our pass mark (0.2 eV and 25%, with differences under 50% off and 85% right in sign). RPBE met it. Trends between faces are barely tested. No measured case had a halogen, a precursor or a large ligand, or was on Mo or a silicide.", "In all 26 whole reactions that were checked against tabulated enthalpies (of metal halides, carbonyls and RuO₄), all four methods put the way from the gaseous precursor to the film too far uphill, by a mean 1.6 to 1.9 eV a molecule (47% to 57% of the mean size). Their spread doesn't show this error, and how it's shared among the steps is unknown.", "A random 162 steps were searched again on PET-MAD alone, about three times as hard and from another seed. In rev-vdW-DF2 its top was over 0.1 eV lower (about 14% of a typical barrier) in 24, and that much higher in 11. Only 10 of the lower ones were converged saddles that lead to the products, and those were at most 0.5 eV lower.", "As a test of the program alone, VASP made r²SCAN+rVV10 single points on the same structures for 1099 steps of smaller fragments without spin. Its barriers differed from our DFT code's by a mean 0.004 eV (0.6% of their mean size), and by at most 0.03."], "outcome": "The top is a saddle that was converged on DFT's forces, with a negative curvature along its mode. DFT relaxations from its two sides gave the structures before and after it. Those could stop at 0.05 eV/Å, so either may be a shelf and no true minimum.", "top_above_the_reactants_eV": {"rev-vdW-DF2": 0.67, "r²SCAN+rVV10": 0.67, "optB88-vdW": 0.65, "RPBE": 0.6, "range": "0.07 eV, 11% of their mean size (0.02 eV without RPBE)"}, "top_above_the_free_molecule_eV": {"rev-vdW-DF2": -3.31, "r²SCAN+rVV10": -3.95, "optB88-vdW": -3.17, "RPBE": -0.65, "range": "3.30 eV, 119% of their mean size (0.78 eV without RPBE)", "signs": "agree"}, "reaction_energy_eV": {"rev-vdW-DF2": -0.45, "r²SCAN+rVV10": -0.36, "optB88-vdW": -0.63, "RPBE": -1.22, "range": "0.86 eV, 129% of their mean size (0.27 eV without RPBE)", "signs": "agree"}, "rates": {"about": "By transition-state theory, at kT/h over the highest in free energy of the top and the two sides, with no tunnelling, diffusion or count of equivalent paths. Where two fragments meet, a constant is per site, and is to be multiplied by both coverages. The adsorbate's atoms vibrate harmonically on a rigid slab, with imaginary modes and those under 50 cm⁻¹ raised to that, which understates the entropy of what is loosely bound.", "°C": [200, 300, 400], "forward": {"rev-vdW-DF2_zero_point_change_to_the_top_eV": -0.01, "rev-vdW-DF2_prefactor_over_the_top_at_300_°C_per_s": "6.7e+12", "log10_rate_constant_per_s": {"rev-vdW-DF2": [5.8, 7.0, 7.9], "r²SCAN+rVV10": [5.8, 7.0, 7.9], "optB88-vdW": [6.0, 7.2, 8.1], "RPBE": [6.6, 7.7, 8.5], "range": [0.8, 0.7, 0.6], "range_without_RPBE": [0.2, 0.2, 0.2]}}, "backward": {"rev-vdW-DF2_zero_point_change_to_the_top_eV": -0.17, "rev-vdW-DF2_prefactor_over_the_top_at_300_°C_per_s": "3.7e+11", "log10_rate_constant_per_s": {"rev-vdW-DF2": [1.4, 3.2, 4.4], "r²SCAN+rVV10": [2.4, 4.0, 5.2], "optB88-vdW": [-0.3, 1.8, 3.3], "RPBE": [-6.0, -2.9, -0.8], "range": [8.4, 6.9, 6.0], "range_without_RPBE": [2.7, 2.2, 1.9]}}, "from_the_gas": {"about": "Of an ideal gas that is trapped at every collision, and then either leaves or takes this step, on 15 sites a nm².", "collisions_per_site_and_s_at_10_Pa": [5400.0, 4900.0, 4500.0], "log10_chance_per_collision": {"rev-vdW-DF2": [0.0, 0.0, 0.0], "r²SCAN+rVV10": [0.0, 0.0, 0.0], "optB88-vdW": [0.0, 0.0, 0.0], "RPBE": [0.0, 0.0, -0.1], "range": [0.0, 0.0, 0.1], "range_without_RPBE": [0.0, 0.0, 0.0]}}}, "in_rev-vdW-DF2": {"apart": {"Rh(CH2CHCHCH2)(Cp)*": "Rh to 4 Rh; C to 1 Rh (×5); C to 2 Rh (×2); H to 1 Rh", "Rh(Cp)*": "Rh to 4 Rh", "CH2CHCHCH2*": "C to 1 Rh (×4)"}, "along_the_path": {"before": {"eV_against_the_top_on_the_structures_mesh": -0.39, "parting_Rh1–C9_Å": 2.28, "bonded": "Rh to 4 Rh; C to 1 Rh (×6); C to 2 Rh; H to 1 Rh"}, "top": {"eV_against_the_top_on_the_structures_mesh": 0.0, "parting_Rh1–C9_Å": 3.08, "bonded": "Rh to 4 Rh; C to 1 Rh (×3); C to 2 Rh (×3); H to 1 Rh (×2)"}, "after": {"eV_against_the_top_on_the_structures_mesh": -0.16, "parting_Rh1–C9_Å": 4.15, "bonded": "Rh to 4 Rh; C to 1 Rh (×4); C to 2 Rh (×2); H to 1 Rh (×2)"}}, "at_the_top": {"bonds_to_the_slab_Å": {"Rh1–Rh(s)": [2.55, 2.57, 2.6, 2.62], "C2–Rh(s)": [2.15], "C5–Rh(s)": [2.27], "C7–Rh(s)": [2.12], "C9–Rh(s)": [2.3, 2.41], "C14–Rh(s)": [2.17, 2.33], "H15–Rh(s)": [1.95], "C16–Rh(s)": [2.19, 2.36], "H17–Rh(s)": [1.96]}, "own_bonds_Å": {"C2–C5": 1.42, "C5–C7": 1.46, "C7–C9": 1.44, "Rh1–C12": 2.32, "C12–C14": 1.48, "C14–H15": 1.15, "C14–C16": 1.5, "C16–H17": 1.15, "Rh1–C18": 2.33, "C16–C18": 1.47, "Rh1–C20": 2.11, "C12–C20": 1.43, "C18–C20": 1.43}, "bader_charge_e": -0.38, "bader_charges_e": {"Rh1": 0.12, "C2": -0.1, "C5": -0.07, "C7": -0.07, "C9": -0.17, "C12": -0.08, "C14": -0.16, "C16": -0.16, "C18": -0.08, "C20": -0.09}, "work_function_eV": {"clean": 5.37, "with_it": 4.46}, "d_band_centre_of_the_bonded_atoms_when_clean_eV": -1.69, "largest_move_of_a_slab_atom_Å": 0.17, "wavenumbers_cm-1": "92i 79 90 97 106 120 122 169 180 251 279 281 287 317 319 384 476 518 534 548 658 699 744 757 776 790 810 836 837 857 866 873 889 899 910 1001 1018 1027 1040 1071 1079 1131 1140 1184 1210 1270 1316 1333 1346 1369 1374 1450 2429 2462 2559 2975 3003 3018 3064 3070 3085 3119 3122", "structure_Å": "Rh1 0.00 0.00 1.78; C2 1.58 -3.54 2.25; H3 2.54 -3.93 2.60; H4 1.42 -2.48 2.46; C5 0.48 -4.44 2.18; H6 0.67 -5.49 2.39; C7 -0.93 -4.07 2.15; H8 -1.62 -4.82 2.56; C9 -1.43 -2.72 2.02; H10 -2.42 -2.53 2.42; H11 -0.68 -1.92 2.29; C12 1.15 1.76 2.76; H13 2.18 1.64 3.08; C14 0.72 2.77 1.78; H15 1.23 3.79 1.94; C16 -0.78 2.75 1.79; H17 -1.31 3.76 1.95; C18 -1.16 1.74 2.79; H19 -2.18 1.60 3.14; C20 0.01 1.27 3.47; H21 0.03 0.74 4.42; Rh(s) -1.44 -1.29 0.08; Rh(s) -1.43 1.47 0.15; Rh(s) 1.34 -1.24 0.01; Rh(s) 1.37 1.49 0.14; Rh(s) 1.36 -3.95 0.15; Rh(s) -1.41 -3.98 0.09; Rh(s) 1.37 4.20 0.04; Rh(s) -1.45 4.18 0.04"}}, "notes": ["Whatever has over nine atoms other than H is in a wider cell than the rest. Each energy is taken against its own cell's clean slab."], "doubts": ["Some of these results are doubtful; see the notes after them."], "notes_on_the_results": {"doubts": ["Rh(CH2CHCHCH2)(Cp)* has a ring that lies on the slab, and holds its Rh by only one carbon, so it's well on the way to splitting.", "On PET-MAD the molecule broke as it landed in 17 of 112 tries, so it probably also has a faster way to split than this one."]}, "run_times": ["a search for a fragment's poses with the learned potential PET-MAD (146 atoms): 1,762 s on 16 vCPUs (AMD EPYC).", "a search for a step's saddles with the learned potential PET-MAD (146 atoms): 5,503 s on 16 vCPUs (Intel Xeon).", "rev-vdW-DF2 search for a saddle and its ends in our DFT code, with the learned potential PET-MAD choosing the steps (146 atoms): 3,531 s on 16 vCPUs (AMD EPYC).", "rev-vdW-DF2 relaxation of a slab in our DFT code (125 atoms): 209 s on 16 vCPUs (Intel Xeon).", "a run of our DFT code that needed more memory, 2 runs (125 to 146 atoms): 252 to 912 s each on 16 vCPUs (AMD EPYC, Intel Xeon).", "rev-vdW-DF2 single point on a slab in our DFT code, with a search for lower electronic states, 2 runs (125 to 146 atoms): 380 to 1,073 s each on 32 vCPUs (AMD EPYC, Intel Xeon).", "r²SCAN+rVV10 single point on a slab in our DFT code, with a search for lower electronic states, 2 runs (125 to 146 atoms): 561 to 765 s each on 16 vCPUs (Intel Xeon).", "optB88-vdW single point on a slab in our DFT code, with a search for lower electronic states, 2 runs (125 to 146 atoms): 151 to 291 s each on 16 vCPUs (AMD EPYC, Intel Xeon).", "RPBE single point on a slab in our DFT code, with a search for lower electronic states, 2 runs (125 to 146 atoms): 165 to 285 s each on 16 vCPUs (Intel Xeon).", "rev-vdW-DF2 single point on a slab in our DFT code, with a search for lower electronic states (125 atoms): 210 s on 16 vCPUs (Intel Xeon).", "searches for saddles and their ends with a learned potential, and not DFT (146 atoms): 31 s on one shared H100.", "rev-vdW-DF2 force constants of an adsorbate by finite differences in our DFT code, 4 runs (146 atoms): 1,239 to 4,404 s each on 16 vCPUs (AMD EPYC, Intel Xeon)."]}